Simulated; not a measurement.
{"formula": "Zr2CuAs", "space_group": "P2_1/m", "property": "optical response and colour of a metal", "method": {"name": "r²SCAN", "program": "dft", "known_error": "In our tests on 21 metals, its reflectance near 633 nm missed the measured one by 4 percentage points in the median, but by 19 to 28 in copper, TiN and AuAl₂, and in an earlier test by 38 in VN."}, "notes": ["The spectrum is that of independent particles, without local fields or spin–orbit coupling. The free electrons' damping isn't calculated, but taken as 0.1 eV. The transitions between bands are smeared by 0.1 eV, and their lifetimes, which would smooth peaks and dips, are left out.", "A reflectance is a flat surface's at normal incidence, and the colour is that of its mirror reflection in daylight. They and ε are means over polarisations. The film is free-standing and has that mean ε, and the sunlight is AM1.5G. The sphere is far smaller than the wavelength, and a value for a range is a mean over photon energy. The dip is the lowest clear local minimum from 390 to 750 nm, and its place is only rough.", "r²SCAN puts the filled d bands of Cu too high, so any transitions from them begin too low, in a true metal by some tenths of an eV.", "The lowest plasmon is taken as the first energy at which ε₁ rises through zero with an ε₂ under 2, or under 5 if that zero is sharp. The strongest peak of energy loss can lie far higher. Over 8 eV ε₁ often grazes zero, so the plasmon can be many eV wide, and another zero could have counted. Its energy hasn't been tested against measurement."], "structure": {"cell": {"a": 5.368, "b": 3.741, "c": 7.663, "beta": 110.41}, "sites": [["Zr", "2e", 0.206, 0.25, 0.4294], ["Zr", "2e", 0.2081, 0.25, 0.9258], ["Cu", "2e", 0.6569, 0.25, 0.289], ["As", "2e", 0.653, 0.25, 0.7893]], "relaxed_in": "r²SCAN", "starting_structure": "a calculated one from the Alexandria database"}, "values": {"unscreened_plasma_energy_of_free_electrons_eV": 3.58, "least_unscreened_plasma_energy_over_polarisations_eV": 2.39, "polarisation_of_plasmon_and_onset": "in the direction in which the crystal conducts best", "lowest_plasmon_eV": 17.33, "interband_onset_eV": null, "reflectance_percent": {"450 nm": 42, "550 nm": 43, "633 nm": 42, "650 nm": 42}, "permittivity_at_633_nm": {"ε1": 7.2, "ε2": 13}, "dip_in_reflectance": {"wavelength_nm": 460, "reflectance_percent": 41}, "interband_ε2": {"0.5 eV": 42, "0.75 eV": 25, "1 eV": 18, "1.25 eV": 15, "1.5 eV": 14, "2 eV": 13, "3 eV": 14, "5 eV": 10}, "colour_CIELAB": {"L*": 72, "a*": -1, "b*": 1, "C*": 2}, "sunlight_absorbed_by_an_opaque_piece_percent": 52, "daylight_through_a_10_nm_film_percent": 30, "width_of_hyperbolic_range_eV": 0.0, "absorption_of_a_small_sphere_in_water_um2_per_um3": {"400 to 700 nm": 13, "700 to 1350 nm": 7.4}, "mean_interband_ε2_from_800_to_2500_nm": 21}, "ground_state": {"method": "r²SCAN", "program": "dft", "energy_above_hull_meV_per_atom": 18, "magnetic_order": "none"}, "notes_on_the_results": {"notes": ["The free electrons' plasma energy is 3.58 eV (4.9 along b, 3.0 along a and 2.4 perpendicular to the ab plane). The plasmon is given for light polarised in the direction in which the crystal conducts best. That polarisation's ε₁ first rises through zero at 1.32 eV, but with an ε₂ of 12 that is too damped to count as a plasmon. The lowest zero that is sharp, or has little loss, is the plasmon at 17.33 eV.", "For light polarised in the direction in which the crystal conducts best, the ε₂ of the transitions between bands is already over 1 at 0.3 eV, the lowest energy that is looked at, so no onset is given. A clear window, in which it stays under 1 just above the plasmon, is looked for only where the plasmon lies under 5 eV.", "At 633 nm, depending on the polarisation, the reflectance runs from 40 to 45%, a contrast of 5 points.", "The absorption of a small sphere of it in water has no strong, clear peak between 0.5 and 5 eV, but rises to 43 μm² per μm³ by 5 eV. The sphere's plasmon needs ε₁ near −3.5 and a small ε₂.", "From 5.04 eV to 6.67 eV, ε₁ is negative for one polarisation and positive for another, and that is the widest of several such stretches. But to count as hyperbolic it has to be larger in size than ε₂ in both, and no such range is 0.05 eV wide. Within that stretch it comes nearest at 6.00 eV, where ε is −1.4 + 9.0i along b and 1.6 + 9.3i at 3° from c."]}, "run_times": {"this_property": ["r²SCAN single point with independent-particle optics (8 atoms, 420 k-points, 210-point k-mesh for the optics, 123 bands, k·p interpolation between the k-points): 88 s on 4 vCPUs (AMD EPYC)."]}}